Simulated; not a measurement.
{"formula": "CaV2O4", "space_group": "P2_1/c", "property": "phonon spectrum", "method": {"name": "harmonic phonons by finite displacements in r²SCAN+U", "program": "The DFT code for the forces and phonopy 4.13 for the interpolation, with our own scripts for the force constants and sums", "known_error": "In our tests of r²SCAN on magnetic insulators, mostly with a U, the highest optical frequency at Γ, without any longitudinal shift, was typically 1% from the measured one and at worst 35% (17 crystals), and the entropy, which lacks the spins' part, up to 22% too low (4)."}, "notes": ["The force constants are from frozen waves at 12 distinct wavevectors, on a superlattice that is at least 12 Å across.", "The LO–TO splitting is from Born charges and ε∞ found by perturbation theory with PBEsol+U, on the crystal as relaxed in PBEsol+U, with a U of 2.4 eV on V, so the longitudinal modes and the highest frequency are less sure than the rest.", "The optical frequencies at Γ are without the shift of the longitudinal modes.", "The sums over the modes are given whether or not the crystal survives to each temperature, and leave out anharmonicity, thermal expansion and the spins' part.", "An instability between the calculated wavevectors could be missed, as could a weak one to a uniform strain.", "The Debye temperature is that of a Debye spectrum with the same mean frequency, and can lie far from the usual one, which rests on the sound waves.", "The dispersion's lines are in the reciprocal axes of the conventional cell, and run from Γ up to the wave that doubles the primitive cell. A point with * is interpolated, which is least sure for the lowest branches, and can make a real mode imaginary. At ζ = 0 the longitudinal modes have their shift for that direction.", "Wavevectors q are in the reciprocal axes of the conventional cell.", "The remaining notes are on the crystal's structure and ground state.", "In our tests on oxides, the gap in r²SCAN with a U missed measured ones by 0.5 eV on average, and was about as often too wide as too narrow.", "r²SCAN+U can choose the wrong magnetic order, or give one to a crystal that really has none.", "With a U, an order of the d orbitals can distort a crystal far more than it really does."], "caution": "Some of these results are doubtful; see the notes after them.", "structure": {"cell": {"a": 3.022, "b": 10.664, "c": 9.205, "beta": 90.95}, "sites": [["Ca", "4e", 0.2388, 0.154, 0.2455], ["V", "4e", 0.2512, 0.1124, 0.5673], ["V", "4e", 0.2543, 0.6042, 0.5803], ["O", "4e", 0.223, 0.2185, 0.9788], ["O", "4e", 0.2495, 0.5722, 0.0807], ["O", "4e", 0.2604, 0.5254, 0.3821], ["O", "4e", 0.2699, 0.6632, 0.7897]], "relaxed_in": "r²SCAN+U (U = 1 eV on V)", "starting_structure": "a measured one from the Crystallography Open Database"}, "values": {"has_imaginary_modes": false, "highest_frequency_cm-1": 689, "optical_frequencies_at_gamma_cm-1": [120, 122, 129, 134, 136, 148, 157, 164, 168, 177, 184, 187, 188, 191, 192, 196, 202, 209, 218, 224, 229, 233, 239, 269, 271, 276, 283, 288, 302, 304, 312, 314, 318, 323, 336, 354, 365, 374, 381, 387, 387, 391, 392, 412, 418, 421, 423, 426, 427, 431, 433, 440, 443, 444, 445, 447, 456, 460, 469, 469, 472, 472, 473, 475, 482, 487, 504, 506, 537, 549, 564, 568, 586, 606, 628, 631, 640, 668, 669, 669, 680], "highest_longitudinal_frequency_at_gamma_cm-1": 685, "frequencies_at_zone_boundary_cm-1": {"q = (0, 1/2, 0)": [68, 68, 75, 75, 129, 129, 142, 142, 159, 159, 160, 160, 170, 170, 180, 180, 191, 191, 194, 194, 213, 213, 227, 227, 242, 242, 259, 259, 283, 283, 297, 297, 309, 309, 327, 327, 334, 334, 364, 364, 378, 378, 388, 388, 401, 401, 416, 416, 422, 422, 428, 428, 433, 433, 442, 442, 443, 443, 448, 448, 464, 464, 469, 469, 477, 477, 478, 478, 506, 506, 543, 543, 564, 564, 598, 598, 623, 623, 654, 654, 666, 666, 689, 689], "q = (0, 0, 1/2)": [76, 76, 82, 82, 135, 135, 142, 142, 143, 143, 160, 160, 168, 168, 183, 183, 198, 198, 201, 201, 211, 211, 228, 228, 255, 255, 263, 263, 276, 276, 286, 286, 297, 297, 326, 326, 333, 333, 354, 354, 377, 377, 387, 387, 404, 404, 420, 420, 427, 427, 435, 435, 437, 437, 443, 443, 449, 449, 456, 456, 465, 465, 470, 470, 482, 482, 489, 489, 496, 496, 523, 523, 575, 575, 586, 586, 633, 633, 650, 650, 668, 668, 676, 676], "q = (0, 1/2, 1/2)": [98, 98, 107, 107, 108, 108, 112, 112, 175, 175, 179, 179, 180, 180, 182, 182, 191, 191, 204, 204, 206, 206, 214, 214, 226, 226, 248, 248, 280, 280, 287, 287, 310, 310, 318, 318, 353, 353, 358, 358, 374, 374, 387, 387, 413, 413, 416, 416, 419, 419, 434, 434, 437, 437, 439, 439, 447, 447, 458, 458, 467, 467, 471, 471, 479, 479, 492, 492, 496, 496, 523, 523, 576, 576, 586, 586, 627, 627, 654, 654, 674, 674, 676, 676], "q = (1/2, 1/2, 0)": [174, 174, 179, 179, 192, 192, 195, 195, 222, 222, 226, 226, 240, 240, 246, 246, 248, 248, 254, 254, 264, 264, 268, 268, 288, 288, 299, 299, 302, 302, 305, 305, 321, 321, 331, 331, 340, 340, 351, 351, 357, 357, 372, 372, 402, 402, 409, 409, 417, 417, 419, 419, 430, 430, 436, 436, 447, 447, 451, 451, 462, 462, 473, 473, 488, 488, 489, 489, 503, 503, 506, 506, 527, 527, 543, 543, 577, 577, 588, 588, 613, 613, 620, 620], "q = (1/2, 0, 0)": [175, 175, 177, 181, 187, 193, 194, 198, 218, 218, 223, 228, 231, 245, 247, 248, 248, 250, 255, 256, 259, 260, 271, 279, 288, 294, 294, 297, 299, 303, 313, 314, 316, 325, 327, 330, 343, 344, 346, 352, 360, 360, 364, 372, 402, 403, 406, 407, 414, 415, 416, 421, 425, 425, 431, 439, 445, 450, 453, 456, 459, 468, 471, 472, 479, 484, 490, 492, 498, 503, 509, 509, 539, 539, 544, 545, 562, 583, 587, 589, 608, 616, 618, 621], "q = (1/2, 0, 1/2)": [178, 178, 180, 180, 185, 185, 194, 194, 218, 218, 226, 226, 241, 241, 243, 243, 256, 256, 258, 258, 265, 265, 274, 274, 283, 283, 301, 301, 304, 304, 310, 310, 321, 321, 325, 325, 338, 338, 352, 352, 366, 366, 369, 369, 392, 392, 405, 405, 416, 416, 420, 420, 424, 424, 436, 436, 444, 444, 453, 453, 462, 462, 478, 478, 485, 485, 486, 486, 500, 500, 510, 510, 537, 537, 545, 545, 569, 569, 591, 591, 616, 616, 618, 618], "q = (1/2, 1/2, 1/2)": [178, 178, 179, 179, 186, 186, 193, 193, 224, 224, 233, 233, 237, 237, 246, 246, 249, 249, 253, 253, 265, 265, 269, 269, 287, 287, 293, 293, 308, 308, 311, 311, 324, 324, 326, 326, 333, 333, 351, 351, 367, 367, 370, 370, 391, 391, 414, 414, 415, 415, 419, 419, 428, 428, 438, 438, 448, 448, 452, 452, 456, 456, 476, 476, 482, 482, 498, 498, 500, 500, 510, 510, 522, 522, 543, 543, 579, 579, 589, 589, 617, 617, 617, 617]}, "dispersion_cm-1": {"(ζ, 0, 0)": {"ζ = 0": [0, 0, 0, 120, 122, 129, 134, 136, 148, 157, 164, 169, 177, 184, 187, 188, 191, 192, 199, 202, 209, 218, 224, 229, 233, 239, 269, 271, 276, 283, 289, 302, 304, 312, 314, 319, 323, 336, 357, 365, 374, 381, 387, 390, 391, 392, 418, 420, 421, 426, 426, 427, 431, 433, 440, 443, 445, 447, 453, 460, 469, 469, 471, 472, 472, 475, 482, 487, 504, 506, 537, 549, 564, 568, 587, 606, 627, 628, 631, 644, 668, 669, 674, 680], "ζ = 1/4": [125, 130, 156, 164, 164, 172, 174, 176, 186, 186, 195, 205, 207, 214, 214, 222, 230, 236, 236, 247, 253, 253, 258, 264, 266, 278, 281, 283, 285, 298, 299, 301, 306, 309, 312, 319, 323, 331, 342, 344, 351, 362, 375, 382, 394, 396, 402, 406, 412, 418, 421, 426, 428, 434, 436, 436, 443, 447, 455, 458, 466, 468, 474, 477, 479, 483, 490, 491, 498, 498, 525, 530, 545, 555, 564, 570, 597, 609, 613, 627, 637, 644, 648, 650], "ζ = 1/2": [175, 175, 177, 181, 187, 193, 194, 198, 218, 218, 223, 228, 231, 245, 247, 248, 248, 250, 255, 256, 259, 260, 271, 279, 288, 294, 294, 297, 299, 303, 313, 314, 316, 325, 327, 330, 343, 344, 346, 352, 360, 360, 364, 372, 402, 403, 406, 407, 414, 415, 416, 421, 425, 425, 431, 439, 445, 450, 453, 456, 459, 468, 471, 472, 479, 484, 490, 492, 498, 503, 509, 509, 539, 539, 544, 545, 562, 583, 587, 589, 608, 616, 618, 621]}, "(0, ζ, 0)": {"ζ = 0": [0, 0, 0, 120, 122, 129, 134, 136, 148, 157, 164, 168, 177, 184, 187, 189, 191, 192, 196, 202, 209, 218, 224, 229, 233, 243, 271, 276, 283, 284, 291, 302, 304, 312, 314, 318, 324, 336, 354, 365, 374, 386, 387, 387, 391, 412, 417, 421, 421, 423, 427, 430, 431, 433, 440, 443, 444, 447, 448, 456, 460, 469, 469, 472, 472, 473, 475, 482, 504, 506, 537, 549, 564, 567, 587, 606, 619, 631, 640, 651, 669, 669, 680, 685], "ζ = 1/4*": [35, 38, 67, 99, 106, 134, 139, 147, 154, 161, 166, 168, 172, 180, 182, 188, 191, 191, 193, 196, 206, 217, 219, 224, 240, 249, 261, 268, 278, 290, 293, 304, 306, 306, 321, 325, 326, 338, 356, 369, 371, 384, 388, 388, 394, 413, 413, 418, 421, 424, 424, 430, 433, 433, 442, 442, 444, 446, 448, 453, 461, 467, 467, 472, 474, 476, 477, 481, 505, 506, 539, 547, 563, 567, 590, 604, 621, 627, 646, 654, 666, 668, 685, 686], "ζ = 1/2": [68, 68, 75, 75, 129, 129, 142, 142, 159, 159, 160, 160, 170, 170, 180, 180, 191, 191, 194, 194, 213, 213, 227, 227, 242, 242, 259, 259, 283, 283, 297, 297, 309, 309, 327, 327, 334, 334, 364, 364, 378, 378, 388, 388, 401, 401, 416, 416, 422, 422, 428, 428, 433, 433, 442, 442, 443, 443, 448, 448, 464, 464, 469, 469, 477, 477, 478, 478, 506, 506, 543, 543, 564, 564, 598, 598, 623, 623, 654, 654, 666, 666, 689, 689]}, "(0, 0, ζ)": {"ζ = 0": [0, 0, 0, 120, 122, 130, 134, 136, 148, 157, 164, 169, 177, 184, 187, 188, 191, 192, 196, 202, 209, 218, 224, 229, 235, 239, 269, 276, 283, 289, 297, 302, 304, 312, 314, 318, 323, 338, 355, 365, 374, 381, 387, 391, 392, 399, 418, 418, 421, 426, 427, 431, 433, 440, 443, 443, 445, 447, 447, 460, 464, 469, 469, 472, 472, 475, 481, 482, 487, 506, 537, 549, 563, 568, 587, 606, 628, 631, 631, 650, 668, 669, 669, 680], "ζ = 1/4*": [40, 41, 74, 111, 112, 130, 131, 138, 148, 159, 162, 167, 176, 180, 184, 188, 196, 196, 201, 205, 207, 215, 222, 222, 243, 248, 263, 269, 285, 286, 287, 292, 297, 316, 318, 323, 329, 335, 349, 362, 374, 380, 385, 389, 394, 410, 418, 420, 424, 425, 432, 433, 433, 440, 442, 444, 447, 448, 452, 459, 463, 467, 469, 471, 475, 480, 482, 487, 488, 503, 530, 537, 570, 571, 585, 597, 630, 633, 640, 652, 668, 669, 672, 679], "ζ = 1/2": [76, 76, 82, 82, 135, 135, 142, 142, 143, 143, 160, 160, 168, 168, 183, 183, 198, 198, 201, 201, 211, 211, 228, 228, 255, 255, 263, 263, 276, 276, 286, 286, 297, 297, 326, 326, 333, 333, 354, 354, 377, 377, 387, 387, 404, 404, 420, 420, 427, 427, 435, 435, 437, 437, 443, 443, 449, 449, 456, 456, 465, 465, 470, 470, 482, 482, 489, 489, 496, 496, 523, 523, 575, 575, 586, 586, 633, 633, 650, 650, 668, 668, 676, 676]}}, "density_of_states": {"bin_width_cm-1": 40, "percent_of_modes": [0, 0, 1, 3, 9, 9, 9, 10, 7, 6, 12, 11, 8, 4, 4, 4, 3, 0]}, "mean_frequency_cm-1": 370, "mean_frequency_by_element_cm-1": {"Ca": 240, "V": 293, "O": 442}, "debye_temperature_of_the_mean_frequency_K": 710, "widest_gap_cm-1": 0, "zero_point_energy_meV_per_atom": 68.9, "vibrational_free_energy_meV_per_atom": {"50 K": 69, "100 K": 68, "200 K": 62, "298 K": 49, "600 K": -26, "1000 K": -182}, "vibrational_entropy_J_per_K_mol_atoms": {"50 K": 0.3, "100 K": 2.4, "200 K": 9.3, "298 K": 16.1, "600 K": 31.0, "1000 K": 43.2}, "isochoric_heat_capacity_J_per_K_mol_atoms": {"50 K": 1.1, "100 K": 5.7, "200 K": 14.5, "298 K": 19.0, "600 K": 23.2, "1000 K": 24.3}, "isochoric_specific_heat_at_298_K_J_per_g_K": 0.645, "mean_on_site_force_constant_N_per_m": {"Ca": 152, "V": 299, "O": 198}, "rms_displacement_along_one_axis_at_298_K_Å": {"Ca": 0.069, "V": 0.057, "O": 0.068}, "rms_displacement_along_one_axis_at_0_K_Å": {"Ca": 0.044, "V": 0.037, "O": 0.052}, "rms_displacement_by_axis_at_298_K_Å": {"Ca": {"a": 0.063, "b": 0.073, "c": 0.07}, "V": {"a": 0.057, "b": 0.055, "c": 0.058}, "O": {"a": 0.066, "b": 0.068, "c": 0.069}}}, "ground_state": {"method": "r²SCAN+U", "program": "dft", "energy_above_hull_meV_per_atom": 0, "magnetic_order": "antiferromagnetic"}, "notes_on_the_results": {"notes": ["The zone's boundary is listed only where a wave doubles the cell. The softest mode there has 50% of its kinetic energy on V, 30% on O and 21% on Ca, and moves the atoms mostly along c.", "The spectrum has no gap wider than 6 cm⁻¹.", "The forces are those of its calculated antiferromagnetic order at 0 K.", "Its d or f orbitals are ordered, and how its modes split depends on which of their states the search found.", "The remaining notes are on the crystal's structure and ground state.", "The crystal's relaxation began in space group Pnma with 28 atoms in the primitive cell, and didn't keep that symmetry."]}, "run_times": {"this_property": ["r²SCAN+U single point, 274 runs (spin-polarised): from 72 s (56 atoms, 48 k-points) to 13 min (112 atoms, 24 k-points) on 16 vCPUs (AMD EPYC), summing to 23 h.", "PBEsol+U single point, 3 runs (56 atoms, spin-polarised): from 16 s (20 k-points) to 43 s (72 k-points) on 16 vCPUs (AMD EPYC), summing to 89 s.", "PBEsol+U search for the lowest filling of the orbitals (56 atoms, 4 k-points, spin-polarised, light settings): 3.2 min on 16 vCPUs (AMD EPYC).", "PBEsol+U relaxation (56 atoms, 20 k-points, spin-polarised, 8 steps): 47 s on 16 vCPUs (AMD EPYC).", "PBEsol+U single point with band energies, 3 runs (56 atoms, 72 k-points, spin-polarised): from 78 s (bands at 31 k-points) to 1.9 min (bands at 70 k-points) on 16 vCPUs (AMD EPYC), summing to 4.6 min.", "PBEsol+U DFPT permittivity and Born charges with their ground state (56 atoms, 45 k-points, 96-point k-mesh for the field's response in a reduced basis, spin-polarised): 20 min on 32 vCPUs (AMD EPYC).", "phonopy, phonon spectrum and thermal properties from given force constants (28 atoms): 9 s on 4 vCPUs (AMD EPYC).", "phonopy, phonon density of states from given force constants (28 atoms): 4 s on 4 vCPUs (AMD EPYC).", "phonopy, phonon dispersion from given force constants (28 atoms): 3 s on 4 vCPUs (Intel Xeon).", "Together these used 378 vCPU-hours."]}}